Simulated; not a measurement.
{"formula": "CaBiIn2O6", "space_group": "R3", "property": "electric field gradients and quadrupole couplings", "method": {"name": "r²SCAN", "program": "dft", "known_error": "In our tests on 74 crystals, none a known magnet or with a U, 83 quadrupole couplings lay typically 10% from the measured ones, but small ones can be far off, and in four salts with nearly degenerate d orbitals Fe's Mössbauer splittings were mostly 1.6 to 3 times too large."}, "notes": ["The gradients are for atoms at rest. Vzz is the tensor's principal value of largest size. A coupling is the size of eQVzz/h, for the isotope's tabulated quadrupole moment Q (Stone, IAEA, INDC(NDS)-0833, 2021, and for Bi arXiv:2503.19488). A site's number counts its element's sites in the structure's order. The gradients are calculated with harder PAW data than usual, which can change the gradients at elements other than Bi by about a tenth.", "Spin–orbit coupling is left out, which can move the gradients at and beside Bi and In. In our tests it moved some heavy elements' by next to nothing, and Bi's in Bi₂Se₃ by over half.", "The gradients are those of the magnetic state, whose order, uneven filling of the orbitals or slight distortion can give a site a gradient or an asymmetry that the structure's symmetry forbids. Where it makes a site's atoms differ, the largest is given. An NQR line leaves out the hyperfine field of that order, which would split it.", "The remaining notes are on the crystal's structure and ground state.", "The gap of an oxide of Zn, Cd, In or tetravalent Sn in r²SCAN is often half the real one.", "r²SCAN can choose the wrong magnetic order, or give one to a crystal that really has none."], "caution": "The crystal's structure or ground state is in some doubt; see the notes after the results.", "structure": {"cell": {"a": 5.694, "c": 14.73}, "sites": [["Ca", "3a", 0, 0, 0], ["Bi", "3a", 0, 0, 0.492], ["In", "3a", 0, 0, 0.2783], ["In", "3a", 0, 0, 0.7794], ["O", "9b", 0.0255, 0.3089, 0.8797], ["O", "9b", 0.0328, 0.7347, 0.3848]], "relaxed_in": "r²SCAN", "starting_structure": "a calculated one from the Alexandria database"}, "values": {"sites": {"Ca": {"Vzz_1e21_V_per_m2": 2.2, "asymmetry": 0.0, "isotope": "43Ca", "quadrupole_coupling_size_MHz": 2.17, "highest_NQR_line_MHz": 0.464}, "Bi": {"Vzz_1e21_V_per_m2": -3.29, "asymmetry": 0.0, "Vzz_axis": "along c", "isotope": "209Bi", "quadrupole_coupling_size_MHz": 33.6, "highest_NQR_line_MHz": 5.59}, "In1": {"Vzz_1e21_V_per_m2": 1.97, "asymmetry": 0.0, "isotope": "115In", "quadrupole_coupling_size_MHz": 36.7, "highest_NQR_line_MHz": 6.12}, "In2": {"Vzz_1e21_V_per_m2": 5.96, "asymmetry": 0.0, "isotope": "115In", "quadrupole_coupling_size_MHz": 111, "highest_NQR_line_MHz": 18.5}, "O1": {"Vzz_1e21_V_per_m2": -7.31, "asymmetry": 0.53, "isotope": "17O", "quadrupole_coupling_size_MHz": 4.53, "highest_NQR_line_MHz": 1.29}, "O2": {"Vzz_1e21_V_per_m2": -6.14, "asymmetry": 0.18, "isotope": "17O", "quadrupole_coupling_size_MHz": 3.8, "highest_NQR_line_MHz": 1.13}}}, "ground_state": {"method": "r²SCAN", "program": "dft", "energy_above_hull_meV_per_atom": 61, "magnetic_order": "antiferromagnetic"}, "notes_on_the_results": {"notes": ["By Löwdin's projections, Bi's p orbital along the axis of Vzz holds 0.56 electrons, and the two across it 0.54 each on average. These counts move charge from anions to cations, so they compare only between sites with like neighbours, and to about 0.03 electron. In our tests an imbalance of under 0.2 electron followed the gradient poorly.", "The remaining notes are on the crystal's structure and ground state.", "By the formula's charges, its Bi has a partly filled s shell, so in the real crystal those ions may split into two valences, and have no moments. In our tests the lowest forms of BaBiO₃, SrBiO₃ and BiO₂ had two Bi sites and no moments."]}, "run_times": {"this_property": ["r²SCAN single point with electric field gradients (20 atoms, 392 k-points, spin-polarised, 800 eV cutoff): 1.9 min on 16 vCPUs (Intel Xeon).", "r²SCAN single point (20 atoms, 392 k-points, spin-polarised): 2.1 min on 16 vCPUs (Intel Xeon).", "Together these used 64 vCPU-minutes."]}}